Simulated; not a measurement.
{"formula": "Sc4Mn4Si7", "space_group": "I4/mmm", "property": "magnetic moments under pressure", "method": {"name": "r²SCAN, from cells of slightly less and more volume with the shape and atoms relaxed, at 0 K", "program": "dft", "known_error": "In our tests of r²SCAN on three strongly magnetic metals, the net moment's fall with pressure was within 12% of the measured one in two of them, but three times too small in YFe₂, and in 29 crystals whose d ln m/d ln V was 1 or more, another meta-GGA found no magnetic order in half, and typically differed by a factor of two in the rest."}, "notes": ["The remaining notes are on the crystal's structure and ground state.", "r²SCAN can give a metal moments that are too large, or that the real one lacks, and can choose the wrong order."], "values": {"log_moment_slope_with_log_volume": 2.23, "hydrostatic_bulk_modulus_GPa": 111}, "structure": {"cell": {"a": 13.177, "c": 5.166}, "sites": [["Sc", "8h", 0.3618, 0.3618, 0], ["Sc", "8i", 0.1961, 0, 0], ["Mn", "16k", 0.1477, 0.6477, 0.25], ["Si", "4e", 0, 0, 0.2495], ["Si", "8h", 0.2073, 0.2073, 0], ["Si", "8i", 0.4102, 0, 0], ["Si", "8j", 0.2062, 0.5, 0]], "relaxed_in": "r²SCAN", "starting_structure": "a calculated one from the Materials Project"}, "ground_state": {"method": "r²SCAN", "program": "dft", "energy_above_hull_meV_per_atom": 16, "magnetic_order": "antiferromagnetic"}, "notes_on_the_results": {"notes": ["With 2% less and more volume (steps of 0.02 in ln V), and the shape and atoms relaxed, in the same magnetic order, the pressure changes by +2.37 and −2.07 GPa, which is a bulk modulus of 111 GPa. Each 1% of volume changes a by 0.31% and c by 0.39%.", "The integral of the spin density's size, which is 0.80 μB per atom, changes by −4.31% when squeezed and by +4.61% when stretched, so d ln m/d ln V is 2.23."]}, "run_times": {"this_property": ["r²SCAN relaxation in a fixed cell, 5 runs (60 atoms, 108 k-points, spin-polarised): from 83 s (3 steps) to 8.7 min (5 steps) on 16 vCPUs, summing to 19 min."]}}